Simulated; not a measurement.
{"formula": "LaPt2B2C", "space_group": "I4/mmm", "property": "optical response and colour of a metal", "method": {"name": "r²SCAN", "program": "dft", "known_error": "In our tests on 21 metals, its reflectance near 633 nm missed the measured one by 4 percentage points in the median, but by 19 to 28 in copper, TiN and AuAl₂, and in an earlier test by 38 in VN."}, "notes": ["The spectrum is that of independent particles, without local fields or spin–orbit coupling. The free electrons' damping isn't calculated, but taken as 0.1 eV. The transitions between bands are smeared by 0.1 eV, and their lifetimes, which would smooth peaks and dips, are left out.", "A reflectance is a flat surface's at normal incidence, and the colour is that of its mirror reflection in daylight. They and ε are means over polarisations. The film is free-standing and has that mean ε, and the sunlight is AM1.5G. The sphere is far smaller than the wavelength, and a value for a range is a mean over photon energy. The dip is the lowest clear local minimum from 390 to 750 nm, and its place is only rough.", "r²SCAN misplaces the f levels of La, so the transitions from or to them are unreliable.", "The lowest plasmon is taken as the first energy at which ε₁ rises through zero with an ε₂ under 2, or under 5 if that zero is sharp. The strongest peak of energy loss can lie far higher. Over 8 eV ε₁ often grazes zero, so the plasmon can be many eV wide, and another zero could have counted. Its energy hasn't been tested against measurement."], "structure": {"cell": {"a": 3.883, "c": 10.75}, "sites": [["La", "2a", 0, 0, 0], ["Pt", "4d", 0, 0.5, 0.25], ["B", "4e", 0, 0, 0.362], ["C", "2b", 0, 0, 0.5]], "relaxed_in": "r²SCAN", "starting_structure": "a calculated one from the Materials Project"}, "values": {"unscreened_plasma_energy_of_free_electrons_eV": 4.87, "least_unscreened_plasma_energy_over_polarisations_eV": 4.67, "polarisation_of_plasmon_and_onset": "along c", "lowest_plasmon_eV": 10.32, "interband_onset_eV": null, "reflectance_percent": {"450 nm": 38, "550 nm": 43, "633 nm": 44, "650 nm": 45}, "permittivity_at_633_nm": {"ε1": 3.8, "ε2": 14}, "dip_in_reflectance": {"wavelength_nm": 470, "reflectance_percent": 37}, "interband_ε2": {"0.5 eV": 15, "0.75 eV": 10, "1 eV": 12, "1.25 eV": 13, "1.5 eV": 14, "2 eV": 13, "3 eV": 13, "5 eV": 7.1}, "colour_CIELAB": {"L*": 71, "a*": 0, "b*": 5, "C*": 5}, "sunlight_absorbed_by_an_opaque_piece_percent": 50, "daylight_through_a_10_nm_film_percent": 33, "width_of_hyperbolic_range_eV": 0.0, "absorption_of_a_small_sphere_in_water_um2_per_um3": {"400 to 700 nm": 16, "700 to 1350 nm": 8.7}, "mean_interband_ε2_from_800_to_2500_nm": 12}, "ground_state": {"method": "r²SCAN", "program": "dft", "energy_above_hull_meV_per_atom": 20, "magnetic_order": "none"}, "notes_on_the_results": {"notes": ["The free electrons' plasma energy is 4.87 eV (4.7 across c and 5.2 along c). The plasmon is given for light polarised along c, where the crystal conducts best. That polarisation's ε₁ first rises through zero at 1.23 eV, but with an ε₂ of 7.6 that is too damped to count as a plasmon. The lowest zero that is sharp, or has little loss, is the plasmon at 10.32 eV.", "Up to 8 eV, the mean ε₂ of the transitions between bands has a local peak of 14 at 1.4 eV. For light polarised along c, the ε₂ of the transitions between bands is already over 1 at 0.3 eV, the lowest energy that is looked at, so no onset is given. A clear window, in which it stays under 1 just above the plasmon, is looked for only where the plasmon lies under 5 eV.", "At 633 nm, depending on the polarisation, it reflects 43% across c and 47% along c, a contrast of 3 points by the unrounded values.", "Between 0.5 and 5 eV, a small sphere of it in water absorbs with its most prominent peak at 1.16 eV, where its cross-section for each volume is 10 μm² per μm³ and ε is −3.2 + 7.1i for the polarisation that absorbs most. By 5 eV that cross-section has risen further, to 53. The sphere's plasmon needs ε₁ near −3.5 and a small ε₂.", "From 3.86 eV to 5.53 eV, ε₁ is negative for one polarisation and positive for another, and that is the widest of several such stretches. But to count as hyperbolic it has to be larger in size than ε₂ in both, and no such range is 0.05 eV wide. Within that stretch it comes nearest at 4.92 eV, where ε is 3.6 + 7.9i across c and −2.0 + 6.5i along c."]}, "run_times": {"this_property": ["r²SCAN single point with independent-particle optics (6 atoms, 800 k-points, 48 empty bands): 5.1 min on 4 vCPUs (AMD EPYC)."]}}